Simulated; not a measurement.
{"formula": "UO2(OH)2", "space_group": "Cmce", "property": "electronic permittivity and Born charges", "method": {"name": "HSE06 perturbation theory, with the ions held, on the structure from r²SCAN+rVV10", "program": "dft", "known_error": "In our tests of HSE06 on 19 crystals without moments, the electronic permittivity was typically 2% from the measured one, and at worst 35% too low, but no tested crystal was molecular or hydrogen-bonded or had Pa or a heavier actinide."}, "notes": ["The indices and the reflectance, at normal incidence, hold well below the gap and above the vibrations, and the polarisability is by Clausius and Mossotti's relation. A single permittivity is a mean over directions, and the single index and the reflectance follow from the mean electronic permittivity. The principal indices are listed lowest first, and the birefringence is their spread.", "Tensors have x along a and y in the plane of a and b, and a Born tensor is that of the atom at its site's listed position, with a row for each direction of the field. An element's sites are numbered in the structure's order.", "The structure's stability wasn't tested in HSE06.", "The values leave out spin–orbit coupling.", "The remaining notes are on the crystal's structure and ground state.", "Where empty 5f levels set the gap, that in r²SCAN+rVV10 can be far narrower than a hybrid functional's, and we haven't tested it against measurement.", "With spin–orbit coupling a gap in r²SCAN+rVV10 is usually too narrow, so it needn't be nearer the real one than the gap without."], "structure": {"cell": {"a": 4.211, "b": 10.221, "c": 6.83}, "sites": [["U", "4a", 0, 0, 0], ["O", "8f", 0, 0.0707, 0.3501], ["O", "8f", 0, 0.1618, 0.9004], ["H", "8f", 0, 0.1665, 0.3548]], "relaxed_in": "r²SCAN+rVV10", "starting_structure": "a calculated one from the Materials Project"}, "values": {"electronic_permittivity": 3.49, "refractive_index": 1.87, "principal_refractive_indices": [1.845, 1.869, 1.888], "birefringence": 0.042, "reflectance_below_the_gap": 0.092, "electronic_polarisability_Å3_per_formula_unit": 7.95, "electronic_permittivity_tensor": [[3.56, 0, 0], [0, 3.49, 0], [0, 0, 3.41]], "born_charges_e": [{"site": "U", "mean": 5.21, "tensor": [[5.32, 0, 0], [0, 5.15, -0.38], [0, -0.18, 5.14]]}, {"site": "O1", "mean": -1.81, "tensor": [[-2.34, 0, 0], [0, -1.18, 0.06], [0, -0.11, -1.91]]}, {"site": "O2", "mean": -1.43, "tensor": [[-0.63, 0, 0], [0, -2.7, 0.67], [0, 0.79, -0.95]]}, {"site": "H", "mean": 0.63, "tensor": [[0.31, 0, 0], [0, 1.3, 0.09], [0, 0.24, 0.29]]}]}, "measured": ["Measured on UO3(H2O) (β, Pbca): refractive index 1.745 (at 589 nm, middle principal value).", "Measured on UO3(H2O) (β, Pbca): refractive index 1.735 (at 589 nm, least principal value).", "Measured on UO3(H2O) (β, Pbca): refractive index 1.78 (at 589 nm, greatest principal value)."], "ground_state": {"method": "r²SCAN+rVV10", "program": "dft", "energy_above_hull_meV_per_atom": 0, "magnetic_order": "none"}, "notes_on_the_results": {"notes": ["Light that passes straight through the layers has indices of 1.845 and 1.888, which differ by 0.042."]}, "run_times": {"this_property": ["HSE06 single point (14 atoms, 45 k-points): 31 s on 16 vCPUs (AMD EPYC).", "HSE06 DFPT permittivity and Born charges with their ground state (14 atoms, 45 k-points, 96-point k-mesh for the field's response in a reduced basis, 192-point k-mesh for the sum of the electric susceptibility, 18-point k-mesh for the exact exchange in that response): 35 min on 32 vCPUs (AMD EPYC).", "Together these used 19 vCPU-hours."]}}